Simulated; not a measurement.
{"material": "amorphous SiO₂/largely crystalline HfO₂ with an oxide layer of 75% Ta and 25% B", "family": "dipole layers between amorphous silica and largely crystalline hafnia", "design": {"dopant": "Ta", "codopant": "B", "share": 25}, "added_cations_1e14_per_cm2": {"B": 1.81, "Ta": 5.44}, "method": "Learned potentials made this structure. NEP89 quenched the two films, and PET-MAD relaxed them, and then, with every mass set to 25 u, melted the middle of the stack at 5000 K, held it at 3200 K for 4.5 ps, cooled it to 1400 K in 9 ps and then to 100 K, and relaxed it. r²SCAN at 500 eV (PAW, Γ point, dipole correction) then relaxed it for up to 12 steps, towards 0.12 eV/Å. Atoms tagged 0 stayed where the potentials put them, and those tagged 2 moved as one body. The undoped stacks' and crystalline oxides' values were calculated beforehand in the DFT code, with the same PAW files. A threshold shift is the vacuum step of a blank, which is the same stack with a layer of HfO₂, less this stack's.", "check_against_measurements": "This method missed its check: for six elements, differences between mean shifts were 0.32 V off, where 0.25 was allowed and predicting no change gives 0.44. That supports a large change's direction, and not its size. The other quantities are unchecked.", "limits": "There is no silicon channel, gate metal or fixed charge, and the layer was put at the interface by hand. The potentials have no explicit long-range electrostatics. PET-MAD's energies favour large dipoles more than r²SCAN's do, so it probably exaggerates differences between layers. The slab's free faces can set its gap. The melt's height is fixed by an assumed volume for each oxide, which the added thickness mostly repeats.", "note": "This is one small glass. Its step scatters from glass to glass by 0.6 to 1.2 V, depending on the layer, so only the mean of many is a prediction. A state's shares are as the DFT code divides it among the atoms, and another division would give other shares.", "zero_of_the_shifts": "The blank only adds HfO₂ to HfO₂, which should shift nothing, yet its vacuum step lies 0.26 ± 0.05 V from that of the stack with no layer, for an unknown cause. So the zero of these shifts is unsure by about that much, and those from the blank were mostly more negative than the measured ones. This layer's mean shift is negative from the blank and positive from the stack with no layer, so the calculation doesn't show which way it moves a threshold.", "threshold_shift_of_all_cells_V": {"mean": -0.189, "standard_error": 0.071, "cells": 127, "mean_from_the_stack_with_no_layer": 0.075}, "r2SCAN": {"vacuum_step_hafnia_less_silica_eV": -0.186, "slab_gap_eV": 3.464, "highest_filled_state_shares": {"O": 0.95, "Si": 0.0, "Hf": 0.04, "Ta": 0.0, "B": 0.0}, "lowest_empty_state_shares": {"O": 0.36, "Si": 0.02, "Hf": 0.02, "Ta": 0.6, "B": 0.0}, "threshold_shift_V": -1.668, "largest_force_left_eV_per_angstrom": 0.107, "dopants": {"B": {"effective_coordination_number": 2.99, "oxygen_bond_angstrom": 1.374, "share_of_its_oxygens_on_Si": 0.5, "share_of_its_oxygens_on_Hf": 0.0}, "Ta": {"effective_coordination_number": 5.26, "oxygen_bond_angstrom": 1.958, "share_of_its_oxygens_on_Si": 0.14, "share_of_its_oxygens_on_Hf": 0.64}}, "Si_O_Si_bridges": 42, "oxygens_on_one_Si": 12, "O_O_bonds": 0}, "structure_from_the_learned_potentials": {"cell_angstrom": [10.5, 10.5, 29.0], "elements": "O O O O O O O O O O Si O O Si O Si O Si Si Si O O Si O Si Si O O O O O O O O O Si Si Si Si O O O O Si Si Si Si O O O O O O Si O Si Si Si O Si Si O O O Si O O O O O O O Hf O O Hf O O O Hf Hf O Hf O Hf Hf Hf Hf O Hf O O Hf O O O Hf Hf Hf O O O O O O O O O O O O Hf Hf O Hf Hf O O O Hf O O Hf O O O O O Hf O O O O O O Hf O O Hf O O O O Hf O Ta B O O O Ta O B O Ta O O Ta O O O O O O O O O O Ta Ta", "tags": "00000010100110011001011100111000000101111111001101010010101110101011111111121122221111221121212211222221111222121122121111112121212212212211222211111111111111111111111111", "positions_angstrom": [[5.554, 1.892, 6.029], [6.562, 4.452, 5.521], [10.26, 9.547, 7.466], [0.335, 1.472, 8.585], [4.855, 10.169, 7.394], [3.696, 0.195, 5.053], [8.237, 2.575, 12.011], [0.95, 10.071, 5.14], [1.798, 8.377, 11.9], [6.982, 8.707, 7.494], [5.445, 3.518, 6.323], [3.196, 6.123, 14.978], [2.904, 0.29, 11.824], [2.313, 3.588, 5.957], [0.058, 5.784, 7.732], [3.719, 7.231, 9.609], [2.063, 5.498, 12.549], [0.138, 5.9, 6.118], [1.889, 1.726, 8.189], [3.273, 6.912, 16.397], [4.656, 7.613, 8.299], [2.282, 6.882, 8.931], [1.825, 5.903, 14.112], [7.87, 3.713, 9.568], [2.177, 0.62, 5.513], [10.296, 10.442, 8.795], [9.304, 0.192, 14.19], [0.401, 1.115, 11.63], [6.64, 1.54, 10.118], [8.821, 9.131, 5.436], [3.919, 3.954, 5.865], [5.776, 3.847, 7.913], [0.394, 7.495, 5.768], [2.238, 0.575, 7.121], [6.264, 9.827, 5.253], [3.228, 9.185, 11.943], [7.304, 8.705, 5.881], [2.0, 1.468, 11.202], [0.859, 6.104, 9.154], [4.508, 7.98, 16.205], [8.773, 0.028, 9.446], [6.49, 5.819, 9.842], [3.832, 8.568, 10.535], [1.307, 4.38, 11.634], [7.601, 5.665, 5.963], [6.919, 4.729, 8.717], [7.29, 0.063, 10.157], [4.118, 8.951, 13.255], [7.612, 5.646, 7.586], [1.182, 4.789, 10.055], [9.173, 5.46, 5.517], [9.853, 8.987, 11.965], [2.057, 3.175, 7.504], [10.387, 9.056, 5.924], [0.742, 9.633, 9.836], [5.102, 0.3, 5.909], [5.564, 5.406, 11.108], [5.566, 8.991, 8.259], [7.937, 4.948, 13.041], [0.516, 8.454, 10.941], [7.145, 2.911, 10.788], [7.103, 7.134, 5.426], [4.131, 5.947, 10.554], [1.957, 2.213, 5.091], [9.014, 3.73, 12.99], [1.336, 4.87, 5.607], [6.165, 9.533, 9.675], [5.911, 6.065, 12.557], [2.132, 2.982, 11.777], [0.03, 7.122, 10.153], [2.551, 1.586, 9.656], [7.629, 10.387, 11.746], [2.7, 0.02, 19.915], [8.351, 1.328, 16.599], [8.253, 6.957, 20.291], [1.28, 7.26, 22.415], [4.833, 7.066, 20.125], [4.887, 1.857, 20.321], [8.28, 5.894, 23.891], [10.03, 4.595, 23.52], [4.783, 2.011, 22.418], [4.783, 5.891, 23.887], [10.251, 5.73, 19.685], [8.093, 1.793, 20.194], [10.451, 3.782, 16.035], [8.252, 8.294, 18.721], [6.528, 9.843, 23.517], [6.533, 4.598, 23.518], [8.259, 9.751, 20.154], [7.994, 2.827, 18.244], [6.529, 8.371, 22.125], [0.796, 9.697, 19.558], [1.28, 2.009, 22.419], [1.285, 4.407, 20.206], [1.279, 8.7, 23.94], [8.278, 0.642, 23.894], [4.82, 9.682, 15.057], [9.812, 0.574, 19.791], [10.028, 9.845, 23.518], [3.031, 3.12, 22.133], [10.031, 3.121, 22.131], [8.277, 8.7, 23.937], [4.784, 3.451, 23.944], [4.607, 9.8, 20.004], [9.956, 2.151, 18.477], [3.105, 4.02, 18.521], [8.452, 4.472, 19.591], [4.777, 0.642, 23.89], [10.03, 8.37, 22.128], [3.03, 8.372, 22.128], [1.549, 10.415, 16.827], [8.28, 7.259, 22.412], [3.078, 5.631, 19.818], [7.959, 8.184, 16.522], [4.779, 7.259, 22.413], [3.032, 4.595, 23.52], [1.412, 6.896, 20.261], [1.281, 5.89, 23.888], [10.269, 8.756, 15.717], [6.666, 5.474, 19.806], [10.051, 7.336, 18.34], [6.783, 10.024, 15.151], [4.67, 8.366, 18.466], [4.84, 4.485, 20.152], [8.281, 3.452, 23.944], [4.306, 10.324, 16.952], [10.028, 5.842, 21.932], [6.294, 4.059, 18.273], [8.28, 2.008, 22.419], [2.974, 1.484, 18.587], [1.28, 3.449, 23.947], [3.023, 0.593, 21.933], [1.107, 4.673, 14.822], [3.03, 5.844, 21.933], [10.026, 0.593, 21.934], [6.417, 0.314, 19.85], [4.78, 8.699, 23.941], [6.528, 0.593, 21.933], [1.343, 2.996, 18.755], [1.189, 1.606, 20.341], [1.277, 0.64, 23.892], [6.532, 5.843, 21.93], [6.533, 3.122, 22.13], [3.029, 9.846, 23.518], [3.587, 0.771, 14.73], [9.373, 0.236, 12.379], [6.873, 5.686, 13.459], [4.35, 2.624, 16.804], [0.881, 7.236, 14.192], [9.394, 3.102, 14.386], [4.757, 2.974, 18.722], [6.997, 6.564, 18.06], [10.453, 7.511, 15.161], [1.784, 7.493, 16.662], [8.52, 10.129, 15.938], [6.477, 9.276, 18.419], [10.278, 4.232, 12.136], [7.881, 6.241, 16.31], [5.846, 3.785, 11.284], [9.601, 6.444, 15.499], [0.304, 4.644, 17.895], [6.775, 6.086, 14.78], [2.738, 8.886, 18.59], [6.328, 1.612, 18.312], [9.46, 9.866, 17.851], [1.442, 2.537, 16.595], [8.436, 4.41, 16.716], [3.73, 6.428, 17.898], [3.086, 1.265, 16.459], [0.897, 8.906, 17.658]]}, "structure_after_r2SCAN": {"cell_angstrom": [10.5, 10.5, 29.0], "elements": "O O O O O O O O O O Si O O Si O Si O Si Si Si O O Si O Si Si O O O O O O O O O Si Si Si Si O O O O Si Si Si Si O O O O O O Si O Si Si Si O Si Si O O O Si O O O O O O O Hf O O Hf O O O Hf Hf O Hf O Hf Hf Hf Hf O Hf O O Hf O O O Hf Hf Hf O O O O O O O O O O O O Hf Hf O Hf Hf O O O Hf O O Hf O O O O O Hf O O O O O O Hf O O Hf O O O O Hf O Ta B O O O Ta O B O Ta O O Ta O O O O O O O O O O Ta Ta", "tags": "00000010100110011001011100111000000101111111001101010010101110101011111111121122221111221121212211222221111222121122121111112121212212212211222211111111111111111111111111", "positions_angstrom": [[5.554, 1.892, 6.029], [6.562, 4.452, 5.521], [10.26, 9.547, 7.466], [0.335, 1.472, 8.585], [4.855, 10.169, 7.394], [3.696, 0.195, 5.053], [8.137, 2.491, 11.868], [0.95, 10.071, 5.14], [1.711, 8.328, 11.875], [6.982, 8.707, 7.494], [5.445, 3.518, 6.323], [2.962, 6.013, 14.829], [2.857, 0.224, 11.769], [2.313, 3.588, 5.957], [0.058, 5.784, 7.732], [3.665, 7.201, 9.544], [1.919, 5.451, 12.412], [0.138, 5.9, 6.118], [1.889, 1.726, 8.189], [2.995, 6.787, 16.247], [4.656, 7.613, 8.299], [2.228, 6.886, 8.861], [1.598, 5.795, 13.968], [7.867, 3.692, 9.523], [2.177, 0.62, 5.513], [10.296, 10.442, 8.795], [9.173, 0.133, 14.111], [0.359, 1.06, 11.566], [6.595, 1.482, 9.935], [8.821, 9.131, 5.436], [3.919, 3.954, 5.865], [5.776, 3.847, 7.913], [0.394, 7.495, 5.768], [2.238, 0.575, 7.121], [6.264, 9.827, 5.253], [3.141, 9.116, 11.892], [7.304, 8.705, 5.881], [1.957, 1.414, 11.174], [0.832, 6.092, 9.144], [4.204, 7.884, 16.083], [8.767, 0.017, 9.438], [6.458, 5.8, 9.834], [3.764, 8.506, 10.5], [1.192, 4.302, 11.536], [7.601, 5.665, 5.963], [6.919, 4.729, 8.717], [7.264, 0.027, 10.116], [4.02, 8.831, 13.186], [7.612, 5.646, 7.586], [1.136, 4.73, 9.963], [9.173, 5.46, 5.517], [9.747, 9.0, 11.884], [2.057, 3.175, 7.504], [10.387, 9.056, 5.924], [0.732, 9.596, 9.805], [5.102, 0.3, 5.909], [5.439, 5.309, 10.995], [5.566, 8.991, 8.259], [7.778, 4.884, 12.865], [0.436, 8.438, 10.921], [7.061, 2.838, 10.65], [7.103, 7.134, 5.426], [4.035, 5.85, 10.398], [1.957, 2.213, 5.091], [8.867, 3.681, 12.828], [1.336, 4.87, 5.607], [6.152, 9.466, 9.685], [5.698, 5.925, 12.463], [2.047, 2.933, 11.734], [-0.012, 7.087, 10.142], [2.554, 1.555, 9.641], [7.535, 10.392, 11.708], [2.366, -0.11, 19.72], [8.04, 1.199, 16.426], [7.889, 6.821, 20.091], [0.911, 7.113, 22.208], [4.487, 6.912, 19.953], [4.503, 1.704, 20.108], [7.91, 5.748, 23.684], [9.661, 4.448, 23.313], [4.413, 1.864, 22.211], [4.413, 5.745, 23.68], [9.891, 5.585, 19.497], [7.736, 1.65, 19.978], [10.182, 3.723, 15.87], [7.915, 8.168, 18.539], [6.159, 9.697, 23.31], [6.163, 4.452, 23.311], [7.916, 9.626, 19.95], [7.651, 2.694, 18.043], [6.159, 8.225, 21.918], [0.46, 9.553, 19.375], [0.91, 1.863, 22.213], [0.908, 4.251, 20.034], [0.909, 8.553, 23.734], [7.909, 0.495, 23.688], [4.595, 9.604, 14.98], [9.473, 0.444, 19.596], [9.659, 9.699, 23.311], [2.662, 2.974, 21.927], [9.661, 2.975, 21.925], [7.908, 8.554, 23.73], [4.414, 3.305, 23.738], [4.264, 9.655, 19.818], [9.614, 2.029, 18.292], [2.741, 3.886, 18.343], [8.099, 4.336, 19.395], [4.407, 0.495, 23.683], [9.661, 8.224, 21.921], [2.661, 8.226, 21.921], [1.221, 10.262, 16.627], [7.91, 7.113, 22.206], [2.711, 5.481, 19.632], [7.668, 8.06, 16.323], [4.41, 7.113, 22.207], [2.662, 4.448, 23.313], [1.056, 6.75, 20.036], [0.911, 5.744, 23.682], [9.983, 8.596, 15.537], [6.307, 5.335, 19.611], [9.688, 7.185, 18.128], [6.553, 9.935, 14.97], [4.343, 8.217, 18.321], [4.485, 4.335, 19.952], [7.912, 3.306, 23.738], [3.98, 10.236, 16.814], [9.658, 5.696, 21.726], [5.951, 3.932, 18.076], [7.911, 1.862, 22.213], [2.607, 1.35, 18.384], [0.91, 3.302, 23.741], [2.653, 0.447, 21.727], [0.894, 4.532, 14.629], [2.661, 5.698, 21.727], [9.656, 0.446, 21.728], [6.068, 0.182, 19.648], [4.41, 8.553, 23.734], [6.158, 0.447, 21.727], [1.0, 2.851, 18.579], [0.84, 1.454, 20.139], [0.908, 0.494, 23.685], [6.162, 5.697, 21.724], [6.163, 2.975, 21.924], [2.659, 9.7, 23.312], [3.323, 0.643, 14.561], [9.283, 0.26, 12.317], [6.685, 5.558, 13.331], [3.987, 2.516, 16.612], [0.603, 7.088, 14.019], [9.177, 2.998, 14.213], [4.411, 2.849, 18.526], [6.671, 6.431, 17.866], [10.188, 7.349, 15.007], [1.486, 7.331, 16.49], [8.272, 10.007, 15.776], [6.139, 9.134, 18.225], [10.143, 4.165, 11.985], [7.629, 6.11, 16.172], [5.736, 3.687, 11.096], [9.373, 6.262, 15.381], [-0.013, 4.537, 17.724], [6.553, 5.918, 14.642], [2.403, 8.735, 18.412], [5.976, 1.482, 18.111], [9.152, 9.73, 17.671], [1.104, 2.41, 16.409], [8.132, 4.257, 16.541], [3.44, 6.269, 17.729], [2.743, 1.143, 16.266], [0.595, 8.755, 17.488]]}, "run_times": ["melt and quench of 2 cells with the learned potential PET-MAD, 64 runs (170 atoms): 2,229 to 7,857 s each on 4 vCPUs (AMD EPYC, Intel Xeon).", "r²SCAN relaxation, 128 runs (170 atoms): 117 to 1,176 s each on 16 vCPUs (AMD EPYC, Intel Xeon).", "HSE06 single point, 4 runs (170 atoms): 427 to 1,407 s each on 16 vCPUs (AMD EPYC, Intel Xeon)."]}